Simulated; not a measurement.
{"formula": "Cu2GaBS4", "space_group": "I-4", "property": "point defect", "of": {"defect": "Ga on Cu's site", "site": ["Cu", "2a", 0, 0, 0]}, "method": {"name": "r²SCAN supercell at one k-point, searched from several starting structures in PBEsol, corrected for its size, and set against HSE06's band edges", "program": "VASP 6.6.1, with our DFT code for the band edges and the permittivity, and pydefect 0.10.1 for the correction", "known_error": "This sort of defect wasn't checked systematically, but donors' levels deeper than 0.1 eV were 0.4 eV from measured ones on average, and anion vacancies' 0.6 eV; formation energies were 0.5 eV off for Schottky and Frenkel pairs, nearly all in halides, and a like calculation of neutral oxygen vacancies was 0.8 eV off."}, "notes": ["Only the nearest neighbours are listed, so longer bonds may be left out.", "The remaining notes are on the crystal's structure and ground state.", "r²SCAN puts Cu's and Ag's filled d levels too high, so such a compound's gap is typically 0.6 to 1.1 eV too narrow, and can close."], "caution": "Some of these results are doubtful; see the notes after them.", "values": {"stable_charges": null, "transition_levels": null, "formation_energy_with_fermi_level_at_valence_band_top_eV": null, "formation_energy_with_fermi_level_in_mid_gap_eV": null}, "structure": {"cell": {"a": 5.138, "c": 9.851}, "sites": [["Cu", "2a", 0, 0, 0], ["Cu", "2c", 0, 0.5, 0.25], ["Ga", "2b", 0, 0, 0.5], ["B", "2d", 0, 0.5, 0.75], ["S", "8g", 0.2185, 0.2778, 0.8627]], "relaxed_in": "r²SCAN", "starting_structure": "a calculated one from the Open Quantum Materials Database"}, "ground_state": {"method": "r²SCAN", "program": "our DFT code", "energy_above_hull_meV_per_atom": 9, "magnetic_order": "none"}, "notes_on_the_results": {"notes": ["Charges from +2 to −4 were calculated, in a supercell of 48 atoms whose images lie 9.5 Å apart. There, at one mean-value k-point, away from Γ, VASP relaxed 25 defect structures with PBEsol, and then, with r²SCAN, the best at each charge that the defect held. A relaxation stops, often at its first step in the second functional, once it is predicted to gain under 4 meV more in the first or 8 meV in the second, and that gain is counted. One that runs out of steps may have up to 50 meV left. The size correction (after Kumagai and Oba) uses a static permittivity of 9.4 to 9.7 by axis. Of two sites it is on the one that is lowest at a charge of +2, by 0.09 eV in PBEsol. Its other charges were started only there, and on another site its levels may differ.", "The band edges are HSE06's, by our DFT code, 3.1 eV apart. Aligned by the mean electrostatic potential, HSE06's valence-band top lies 0.71 eV below r²SCAN's, and its conduction-band bottom 0.16 eV above r²SCAN's, whose gap is 2.20 eV with the supercell's settings. Unless it is said below, a deep level stays put while those edges move, so its depth changes by that edge's shift.", "The defect's levels aren't settled, since at a charge of −4 the whole cell rearranged. Started from the same rearrangement, the perfect supercell gains nothing that matters in PBEsol, so the rearrangement is the defect's own, and reaches too far for this cell.", "The study goes on without counting those runs of the defect, so none of the numbers below is settled. As the Fermi level rises through the gap, the defect's charge goes from +2 to 0, then −2, then −4. (+2/0) lies 1.57 eV above the valence-band top and 1.51 eV below the conduction-band bottom. It takes more than one electron at once (negative U), and there the charge +1 lies 0.21 eV higher. (0/−2) lies 2.52 eV above the valence-band top and 0.56 eV below the conduction-band bottom. It takes more than one electron at once, but there the charge −1 lies 0.06 eV higher, so near that a negative U isn't shown. (−2/−4) lies 2.91 eV above the valence-band top and 0.17 eV below the conduction-band bottom. It takes more than one electron at once (negative U), and there the charge −3 lies 0.15 eV higher.", "At a charge of +2, it has 4 S at 2.29 Å, where Cu had 4 S at 2.26 Å. At a charge of 0, it has 3 S at 2.33 to 2.47 Å, 1 Ga at 2.54 Å and 1 Cu at 2.57 Å, where Cu had 4 S at 2.26 Å (of which 1 S is now 3.39 Å away), and lies 1.3 Å off the site. At a charge of −2, it has 4 S at 2.43 to 2.92 Å and 2 Ga at 2.46 Å, where Cu had 4 S at 2.26 Å, and lies 0.9 Å off the site, and one Ga atom has moved 1.2 Å towards the defect's site. At a charge of −4, it has 3 S at 2.34 to 2.79 Å and 2 Ga at 2.41 to 2.50 Å, where Cu had 4 S at 2.26 Å (of which 1 S is now 3.10 Å away), and lies 1.1 Å off the site, and one S atom has moved 1.4 Å away from the defect's site.", "Formation energy, not settled: 3.42 eV with the Fermi level in mid-gap (0.34 eV at the valence-band top and 2.02 eV at the conduction-band bottom), under the conditions of growth that favour the defect most, with chemical potentials, counted from the elements at 0 K, of −1.36 eV for Ga and −0.17 eV for Cu, in equilibrium with solid CuBS₂ from the Materials Project, solid CuGaS₂ from the Materials Project and solid BS from our own calculations. Under the conditions that favour it least, it costs 0.22 eV more. These energies put the crystal 9 meV per atom above its competing phases of other formulas, which is within the functional's error, so it is taken as level with them, which narrows the chemical potentials' range or fixes them.", "At a charge of +1 the defect can capture an electron from the conduction-band bottom, which frees 1.72 eV. Its luminescence isn't settled, since its levels aren't, so these numbers are only for information. The atoms then move, by 11.1 amu^½ Å in mass-weighted distance, and give 1.13 eV to phonons, so the emission peaks at 0.59 eV. Of that relaxation, 0.05 eV is the correction for the cell's size, mostly for the ions' polarisation beyond it. The motion and its forces are only those within the cell. By the forces that set off that motion, the phonons' mean energy is 24 meV, and so the Huang–Rhys factor is 48. That makes the band 0.39 eV wide at half its height in the cold, and 0.59 eV at 300 K. The two states' parabolas cross 0.08 eV up, which is the classical barrier to capture without light. Any error in HSE06's gap passes into these energies. This capture is at the level (+1/0), 1.36 eV above the valence-band top and 1.72 eV below the conduction-band bottom. That isn't among the levels above, since the state at a charge of +1 misses being stable by 0.21 eV where it comes nearest. In that state, with one unpaired electron and 39% of the atoms' spin on one Ga, it has 4 S at 2.41 Å, where Cu had 4 S at 2.26 Å.", "At a charge of −4 at least one starting structure didn't settle, or rearranged the whole cell, and is left out. That near the conduction-band bottom, and at so high a charge, (−2/−4) may not lie in the gap at all, given the error of the correction for the cell's size.", "These further numbers aren't settled. Another state at a charge of −4 isn't counted, since the whole cell rearranged. If it is counted, then by r²SCAN's own states, at +2, +1, 0, −1, −2, −3 and −4, the uncounted state at a charge of −4 misses being stable by 0.22 eV."]}, "run_times": {"this_property": ["Our DFT code, r²SCAN single point (8 atoms, 75 k-points): 9 s on 4 vCPUs (AMD EPYC).", "Our DFT code, HSE06 single point with band energies (8 atoms, 75 k-points, bands at 5 k-points): 46 s on 16 vCPUs (AMD EPYC).", "Our DFT code, r²SCAN single point with band energies (8 atoms, 128 k-points, bands at 4 k-points): 9 s on 4 vCPUs (AMD EPYC).", "Our DFT code, r²SCAN DFPT Γ-point phonons, permittivity and Born charges with their ground state (8 atoms, 128 k-points, further k-points of its own for the field's response): 21 s on 16 vCPUs (AMD EPYC).", "pydefect, finite-size charge corrections, 29 runs: 2 to 3 s each on 4 vCPUs (AMD EPYC), summing to 62 s.", "Its runs, timed or not, include those on the perfect crystal, and any on an element, but not those behind its hull of competing phases."]}}